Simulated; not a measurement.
{"formula": "Fe6AlSi5", "space_group": "Immm", "property": "electric field gradients and quadrupole couplings", "method": {"name": "r²SCAN", "program": "dft", "known_error": "In our tests on 74 crystals, 83 quadrupole couplings of various elements lay typically 10% from the measured ones, and within 25% four times in five, though small ones can be far off."}, "notes": ["The gradients are for atoms at rest. Vzz is the tensor's principal value of largest size. A coupling is the size of eQVzz/h, for the isotope's tabulated quadrupole moment Q (Stone, IAEA, INDC(NDS)-0833, 2021). A site's number counts its element's sites in the structure's order."], "caution": "Some of these results are doubtful; see the notes after them.", "structure": {"cell": {"a": 3.873, "b": 5.481, "c": 11.617}, "sites": [["Fe", "4g", 0, 0.2584, 0], ["Fe", "8l", 0, 0.2457, 0.3302], ["Al", "2b", 0, 0.5, 0.5], ["Si", "2c", 0.5, 0.5, 0], ["Si", "4i", 0, 0, 0.1636], ["Si", "4j", 0.5, 0, 0.3326]], "relaxed_in": "r²SCAN", "starting_structure": "a guess, made by putting other elements into another crystal's structure, and relaxing or resizing it with learned potentials"}, "values": {"sites": {"Fe1": {"Vzz_1e21_V_per_m2": 0.92, "asymmetry": 0.13}, "Fe2": {"Vzz_1e21_V_per_m2": -0.56, "asymmetry": 0.54}, "Al": {"Vzz_1e21_V_per_m2": 0.09, "asymmetry": 0.37, "Vzz_axis": "along c", "isotope": "27Al", "quadrupole_coupling_size_MHz": 0.336, "highest_NQR_line_MHz": 0.098}, "Si1": {"Vzz_1e21_V_per_m2": -1.24, "asymmetry": 0.99}, "Si2": {"Vzz_1e21_V_per_m2": 0.66, "asymmetry": 0.91}, "Si3": {"Vzz_1e21_V_per_m2": -0.1, "asymmetry": 0.21}}}, "ground_state": {"method": "r²SCAN", "program": "dft", "energy_above_hull_meV_per_atom": 0, "magnetic_order": "none"}, "notes_on_the_results": {"notes": ["By Löwdin's projections, Al's p orbital along the axis of Vzz holds 0.79 electrons, and the two across it 0.79 each on average. These counts move charge from anions to cations, so they compare only between sites with like neighbours, and to about 0.03 electron. In our tests an imbalance of under 0.2 electron followed the gradient poorly.", "At Fe1, Fe2, Si1, Si2 and Si3, a coarser mesh of k-points may change the gradient by up to a quarter, or by 0.04 × 10²¹ V/m² where it is small.", "Where the asymmetry is near 1, Vzz's sign and axis say little."]}, "run_times": {"this_property": ["r²SCAN single point with electric field gradients, 2 runs (12 atoms): 7 s (960 k-points) and 9 s (1,536 k-points) on 16 vCPUs (AMD EPYC).", "r²SCAN single point (12 atoms, 960 k-points): 18 s on 16 vCPUs (Intel Xeon).", "Together these used 9.1 vCPU-minutes."]}}